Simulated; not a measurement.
{"formula": "SrUCl6", "space_group": "R-3", "property": "band gap", "method": {"name": "HSE06, without phonons or spin–orbit coupling", "program": "dft", "known_error": "We have no test on such magnets, and in our tests on four magnetic dioxides of actinides HSE06 missed the measured gap by 0.3 eV on average."}, "notes": ["The least direct gap is taken within one spin.", "HSE06's band edges were sought on its k-mesh, at points where the ground state's bands lie at or near their edges, and where its own levels pointed to a narrower gap. So a place that symmetry doesn't fix is usually taken from those bands, and is only rough.", "Spin–orbit coupling, which is left out, splits a partly filled f shell, and may change this gap markedly.", "Coordinates of k are in the reciprocal axes of the conventional cell.", "The remaining notes are on the crystal's structure and ground state.", "The ground state's moments on uranium are the spins alone, without the orbital moments that spin–orbit coupling brings. The real moments on uranium, and their order, may be quite different, or they may vanish.", "r²SCAN+U can choose the wrong magnetic order, or give one to a crystal that really has none."], "caution": "The crystal's structure or ground state is in some doubt; see the notes after the results.", "structure": {"cell": {"a": 6.745, "c": 19.366}, "sites": [["Sr", "3a", 0, 0, 0], ["U", "3b", 0, 0, 0.5], ["Cl", "18f", -0.0143, 0.3097, 0.5799]], "relaxed_in": "r²SCAN+U (U = 1 eV on uranium)", "starting_structure": "a calculated one from the Alexandria database"}, "values": {"band_gap_eV": 3.3, "gap_type": "indirect", "valence_top_at": "zone-boundary point k = (0, 0.5, 1)", "conduction_bottom_at": "zone-boundary point k = (0.5, 0, 0.5)", "least_direct_gap_eV": 3.34, "least_direct_gap_at": "near k = (0.61, −0.33, 0.11)", "band_gap_with_spin_orbit_eV": null, "sizes_of_the_largest_moments_within_atomic_spheres_μB": {"U": 1.88}}, "ground_state": {"method": "r²SCAN+U", "program": "dft", "energy_above_hull_meV_per_atom": 23, "band_gap_eV": 1.92, "band_gap_with_spin_orbit_eV": 1.57, "magnetic_order": "ferromagnetic", "kind_of_order_is_decided_in_this_method": false}, "notes_on_the_results": {"notes": ["Both edges belong to the majority spin.", "HSE06 with spin–orbit coupling isn't set up here for magnets. The change that the coupling makes in r²SCAN+U would leave a gap of 2.95 eV, but what it does to this partly filled shell there needn't hold in HSE06.", "The remaining notes are on the crystal's structure and ground state.", "The magnetic order is undecided, since the lowest states are too close to rank with confidence."]}, "run_times": {"this_property": ["HSE06 single point with band energies, 2 runs (8 atoms, 3×3×3 k-mesh, bands at 4 k-points, spin-polarised): 1.9 min each on 16 vCPUs (Intel Xeon).", "PBEsol+U single point, 2 runs (8 atoms, 16 k-points, spin-polarised): 13 to 14 s each on 4 vCPUs (Intel Xeon).", "PBEsol+U search for the lowest filling of the orbitals (8 atoms, 16 k-points, spin-polarised, light settings): 28 s on 4 vCPUs (Intel Xeon).", "Together these used 64 vCPU-minutes."]}}